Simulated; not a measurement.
{"formula": "CaSn(BO3)2", "space_group": "R-3", "property": "point defect", "of": {"defect": "Ca on Sn's site"}, "method": {"name": "HSE06 supercell at one k-point, with the atoms held where r²SCAN left them after a search in PBEsol, and corrected for its size", "program": "VASP 6.6.1, with our DFT code for the band gap and the permittivities, and pydefect 0.10.1 for the correction", "known_error": "This sort of defect wasn't checked systematically, but donors' levels deeper than 0.1 eV were 0.3 eV from measured ones on average, and anion vacancies' 0.5 eV; it binds localised holes less deeply than our study in r²SCAN, by up to 2 eV in the widest gaps."}, "notes": ["Charges from +2 to −2 were calculated, in a supercell of 80 atoms whose images lie 9.7 Å apart. There, at one mean-value k-point, away from Γ, VASP relaxed 17 defect structures with PBEsol, and then, with r²SCAN, the best at each charge that the defect held. A relaxation stops, often at its first step in the second functional, once it is predicted to gain under 4 meV more in the first or 8 meV in the second, and that gain is counted. One that runs out of steps may have up to 50 meV left. The size correction (after Kumagai and Oba) uses a static permittivity of 7.6 to 9.0 by axis.", "Only the nearest neighbours are listed, so longer bonds may be left out.", "The remaining notes are on the crystal's structure and ground state.", "The gap in r²SCAN is typically 20 to 30% too narrow, by our tests."], "caution": "Some of these results are doubtful; see the notes after them.", "values": {"host_band_gap_eV": 5.88, "stable_charges": [0, -1, -2], "further_charges_may_be_stable": true, "transition_levels": [{"charges": "0/-1", "above_valence_band_eV": null, "below_conduction_band_eV": null}, {"charges": "-1/-2", "above_valence_band_eV": 1.68, "below_conduction_band_eV": 4.2}]}, "structure": {"cell": {"a": 4.868, "c": 16.104}, "sites": [["Ca", "3a", 0, 0, 0], ["Sn", "3b", 0, 0, 0.5], ["B", "6c", 0, 0, 0.2396], ["O", "18f", 0.0292, 0.7331, 0.2419]], "relaxed_in": "r²SCAN", "starting_structure": "a measured one from the Crystallography Open Database"}, "ground_state": {"method": "r²SCAN", "program": "our DFT code", "energy_above_hull_meV_per_atom": 0, "magnetic_order": "none"}, "notes_on_the_results": {"notes": ["VASP then ran HSE06 on two of the defect's structures and on the perfect cell, with the atoms held. Those are the states that were stable in r²SCAN or might become so, and the hybrid hasn't tested any other charge. The valence-band top is the perfect cell's highest level, moved by r²SCAN's step from its k-point to the true top, and the gap of 5.9 eV is HSE06's by our DFT code. These values leave out spin–orbit coupling, which hardly changes the ground state's gap.", "As the Fermi level rises through the gap, the defect's charge goes from 0 to −1, then −2. (0/−1) isn't settled: at a charge of 0, a further hole may well be held like the one before it, but this method can't show by how much. (−1/−2) lies 1.68 eV above the valence-band top and 4.20 eV below the conduction-band bottom. It isn't known whether the defect can turn positive.", "Counting from the valence-band top, the study from r²SCAN's energies, in the same gap, has (0/−1) not settled; (−1/−2) at 2.52 eV. That study's energy at a charge of −1 isn't plain r²SCAN's, whose self-interaction tends to spread a carrier. The trapped hole's energy is taken from its orbital, as calculated in the same structure without that carrier.", "At a charge of −2, it has 6 O at 2.29 Å, where Sn had 6 O at 2.06 Å. At a charge of −1, with one unpaired electron and 66% of the atoms' spin on one O, it has 6 O at 2.23 to 2.45 Å, where Sn had 6 O at 2.06 Å.", "With self-interaction taken out, the study in r²SCAN traps a hole 2.52 eV from the valence-band top, at a charge of −1. Methods can differ by half an eV or more on such a carrier, even on one structure.", "HSE06 often makes so wide a gap too narrow, by a few tenths of an eV or, in the widest, by over 2 eV, so levels may lie further from one edge or both than is given, and one just inside the true gap may be missed."]}, "run_times": {"this_property": ["Our DFT code, r²SCAN single point (10 atoms, 98 k-points): 6 s on 4 vCPUs (AMD EPYC).", "Our DFT code, HSE06 single point (10 atoms, 4×4×4 k-mesh): 11 s on 16 vCPUs (AMD EPYC).", "Our DFT code, r²SCAN single point with band energies (10 atoms, 196 k-points, bands at 4 k-points): 8 s on 4 vCPUs (AMD EPYC).", "Our DFT code, r²SCAN DFPT Γ-point phonons, permittivity and Born charges with their ground state (10 atoms, 98 k-points, further k-points of its own for the field's response): 12 s on 16 vCPUs (AMD EPYC).", "pydefect, finite-size charge corrections, 24 runs: 2 to 4 s each on 4 vCPUs, summing to 60 s.", "Its runs, timed or not, include those on the perfect crystal, and the semilocal search for the defect's structures."]}}